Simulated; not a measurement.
{"material": "PtSSe (S–Pt–Se from the bottom) on H-MoTe₂, antiparallel", "series": ["One layer on H-MoTe₂, antiparallel, on a common lattice: the upper layer changes", "PtSSe (S–Pt–Se from the bottom) on one layer, antiparallel, on a common lattice: the lower layer changes"], "method": "Plane-wave PAW DFT in VASP, with static nuclei and a dipole correction, for a free-standing stack. It's relaxed in r²SCAN+rVV10 at 400 eV and 12×12 k-points, and again in each of rev-vdW-DF2, optB86b-vdW and LDA, on that method's own lattice. The layers are strained to one lattice, at which their tensions cancel, so there is no moiré. HSE06-D3(BJ) gives single points on the r²SCAN+rVV10 structures, at 350 eV and 9×9 k-points. Levels are generalised Kohn–Sham ones, on the mesh and the lines of symmetry, or for HSE06 on its mesh and at the main method's edges and valleys. Spin–orbit coupling is left out unless it's named, and starts with spin were tried in r²SCAN+rVV10. Each layer's type of structure is assumed, and it may never have been made in that form. The whole upper layer is shifted along the cell's long diagonal, and at each shift only its mean place in the plane is held. Each stacking keeps its symmetry, which in the hollows is threefold. Barriers and stresses are read from a Fourier series through those energies and slopes. Real bilayers switch by moving their walls, so the barrier gives no coercive field. The FFT grids are set by hand, so that compared runs share them, and VASP warns wherever one is under its accurate size.", "definitions": "In the eclipsed stacking the facing anions lie over each other, and the hollow ones are a third and two thirds of the cell's long diagonal from it. A stacking's letters are its planes' sites from the bottom, with capitals for the anions and a space between layers. Two layers are parallel if the sites run the same way from the first plane of each to its second. The binding energy is against the layers alone on the same lattice, per area of one interface, and a spacing is between the facing planes of atoms. The potential's step is the electrostatic potential in the vacuum above less that below, and so is positive where the dipole points up. An electron's vacuum level is that much higher below than above. The polarisation is the dipole per area, which is ε₀ times the step. The moved electrons are those that cross the middle of a gap as the layers are put together.", "known_errors": ["Against measurements, r²SCAN+rVV10's mean absolute error, as a share of their mean, is 16% for the steps of BN's and four dichalcogenides' parallel stacks of 2 to 6 layers (chiefly Wang et al., arXiv:2108.07659, and Cao et al., arXiv:2407.20303; 14 values, mostly too low; 18% in changes between like cases, with 13 of 16 the right way; mark met); 2.8% for a BN bilayer's steps up to 1.7 GPa (arXiv:2609.30491; 5 values, mostly too high; 13% in changes between like cases, with 10 of 10 the right way; mark met); 6% for the splittings at K between the layers of WSe₂ (2 values; 36% in changes between like cases, with 1 of 1 the right way; mark met); 7% for bilayers' shear modes (10 values, mostly too low; 29% in changes between like cases, with 4 of 4 the right way; mark met); 6% for their breathing modes (7 values, mostly too low; 48% in changes between like cases, with 5 of 5 the right way; mark met); 51% for a shear wall's width in WS₂ (Weston et al., arXiv:1911.12664, who don't define it; 1 value, too high; mark missed); 0.3% for hexagonal layers' lattice constants, against their bulk crystals' (11 values, mostly too high; 2.2% in changes between like cases, with 53 of 53 the right way; mark met); 1.6% for the distances between layers' middles, against their bulk crystals' (13 values, mostly too high; 3.4% in changes between like cases, with 67 of 67 the right way; mark met). The marks are our own, and were set beforehand.", "Barriers and binding energies weren't checked against measurements. In an early sample of these bilayers, the bridge's energy differs from the RPA's by 6% (40 cases, and 30% at worst) in r²SCAN+rVV10, and by 77% (40 cases, mostly above, and 124% at worst) in HSE06-D3(BJ). Neither the RPA nor HSE06-D3(BJ) has its own spacings, on which that energy depends steeply.", "The LDA has no long-range dispersion. Its binding energies in an early sample of bilayers differ from r²SCAN+rVV10's by 34% (144 cases, mostly below, and 50% at worst).", "In an early sample, Quantum ESPRESSO differs from VASP by 7% (47 cases, mostly below, and at worst −9.9 against +1.9 mV) in the step, and 11% (56 cases, mostly below, and 18% at worst) in the bridge's energy. Each such percentage is the sum of the differences' sizes over the sum of the values'. A later case can differ by more than the sample's worst.", "A Janus layer's own step differs between the codes through Quantum ESPRESSO's potentials, which were made for PBE. In one MoSSe layer its step is 11% under VASP's with PseudoDojo's and 5% over with SG15's, while harder potentials move VASP's by under 2%.", "Band edges and gaps weren't checked against measurements. These methods' gaps, HSE06's included, are usually under a free layer's quasiparticle gap."], "layers_from_the_bottom": [{"layer": "H-MoTe₂", "structure": "trigonal prismatic (H)", "r²SCAN+rVV10": {"own_lattice_constant_A": 3.536, "strain_percent": 0.99, "size_of_its_own_step_V": 0.0}}, {"layer": "PtSSe (S–Pt–Se from the bottom)", "structure": "octahedral (T)", "r²SCAN+rVV10": {"own_lattice_constant_A": 3.607, "strain_percent": -0.98, "size_of_its_own_step_V": 0.736}}], "symmetry": "The two hollow stackings aren't related by symmetry, so they can differ in energy, and their dipoles needn't be opposite.", "lattice_constant_A": {"r²SCAN+rVV10": 3.571, "rev-vdW-DF2": 3.573, "optB86b-vdW": 3.569, "LDA": 3.526}, "binding_energy_in_the_lower_hollow_meV_per_A2": {"r²SCAN+rVV10": 20.88, "LDA": 15.16}, "stackings": {"first hollow": {"sites": "AbA BaC", "spacing_A": {"r²SCAN+rVV10": 3.234, "rev-vdW-DF2": 3.12, "optB86b-vdW": 3.126, "LDA": 3.005}, "potential's_step_mV": {"r²SCAN+rVV10": 424.3, "rev-vdW-DF2": 331.2, "optB86b-vdW": 343.9, "LDA": 297.3, "HSE06-D3(BJ)": 554.0}, "upward_force_left_on_the_upper_layer_eV_per_A_per_cell": {"HSE06-D3(BJ)": -0.162}, "electrons_moved_up_1e12_per_cm2": {"r²SCAN+rVV10": [9.47]}, "shear_mode_of_rigid_layers_per_cm": {"r²SCAN+rVV10": 15.2, "rev-vdW-DF2": 15.8, "optB86b-vdW": 15.7, "LDA": 17.4}, "breathing_mode_of_rigid_layers_per_cm": {"r²SCAN+rVV10": 26.9, "rev-vdW-DF2": 28.3, "optB86b-vdW": 28.0, "LDA": 30.2}, "gap_eV": {"r²SCAN+rVV10": 0.498, "rev-vdW-DF2": 0.466, "optB86b-vdW": 0.462, "LDA": 0.481, "HSE06": 0.786}, "valence_and_conduction_edges_against_the_vacuum_above_eV": {"r²SCAN+rVV10": [-4.708, -4.21], "rev-vdW-DF2": [-4.836, -4.371], "optB86b-vdW": [-4.774, -4.312], "LDA": [-4.879, -4.398], "HSE06": [-4.707, -3.92]}, "their_places": {"r²SCAN+rVV10": ["K, with 99% and 1% on the layers from the bottom", "0.73 of the way from Γ to K, with 6% and 94% on the layers from the bottom"], "rev-vdW-DF2 with spin–orbit coupling": ["K, with 98% and 2% on the layers from the bottom", "0.73 of the way from Γ to K, with 7% and 93% on the layers from the bottom"], "HSE06": ["K, with 99% and 1% on the layers from the bottom", "0.73 of the way from Γ to K, with 5% and 95% on the layers from the bottom"]}}, "second hollow": {"sites": "AbA CbA", "energy_over_the_first_hollow_meV_per_cell": {"r²SCAN+rVV10": 7.86, "rev-vdW-DF2": -0.63, "optB86b-vdW": 0.33, "LDA": -4.23, "HSE06-D3(BJ)": -9.7}, "spacing_A": {"r²SCAN+rVV10": 3.158, "rev-vdW-DF2": 2.966, "optB86b-vdW": 2.987, "LDA": 2.748}, "potential's_step_mV": {"r²SCAN+rVV10": 337.3, "rev-vdW-DF2": 206.7, "optB86b-vdW": 225.0, "LDA": 113.4, "HSE06-D3(BJ)": 472.3}, "upward_force_left_on_the_upper_layer_eV_per_A_per_cell": {"HSE06-D3(BJ)": -0.165}, "electrons_moved_up_1e12_per_cm2": {"r²SCAN+rVV10": [12.14]}, "shear_mode_of_rigid_layers_per_cm": {"r²SCAN+rVV10": 15.9, "rev-vdW-DF2": 19.4, "optB86b-vdW": 18.9, "LDA": 25.0}, "breathing_mode_of_rigid_layers_per_cm": {"r²SCAN+rVV10": 22.7, "rev-vdW-DF2": 23.6, "optB86b-vdW": 23.2, "LDA": 24.7}, "gap_eV": {"r²SCAN+rVV10": 0.61, "rev-vdW-DF2": 0.528, "optB86b-vdW": 0.546, "LDA": 0.393, "HSE06": 0.895}, "valence_and_conduction_edges_against_the_vacuum_above_eV": {"r²SCAN+rVV10": [-4.783, -4.173], "rev-vdW-DF2": [-4.861, -4.333], "optB86b-vdW": [-4.821, -4.275], "LDA": [-4.742, -4.349], "HSE06": [-4.777, -3.882]}, "their_places": {"r²SCAN+rVV10": ["K, with 98% and 2% on the layers from the bottom", "0.77 of the way from Γ to K, with 8% and 92% on the layers from the bottom"], "rev-vdW-DF2 with spin–orbit coupling": ["0.20 of the way from Γ to K, with 67% and 33% on the layers from the bottom", "0.77 of the way from Γ to K, with 12% and 88% on the layers from the bottom"], "HSE06": ["K, with 98% and 2% on the layers from the bottom", "0.77 of the way from Γ to K, with 8% and 92% on the layers from the bottom"]}}, "bridge": {"sites": "midway between the hollows", "energy_over_the_first_hollow_meV_per_cell": {"r²SCAN+rVV10": 23.47, "LDA": 28.69, "HSE06-D3(BJ)": 33.72}, "spacing_A": {"r²SCAN+rVV10": 3.335, "LDA": 3.093}, "potential's_step_mV": {"r²SCAN+rVV10": 422.7, "LDA": 281.0, "HSE06-D3(BJ)": 551.7}, "upward_force_left_on_the_upper_layer_eV_per_A_per_cell": {"HSE06-D3(BJ)": -0.151}}, "eclipsed": {"sites": "AbA AcB", "energy_over_the_first_hollow_meV_per_cell": {"r²SCAN+rVV10": 93.68, "optB86b-vdW": 97.99, "LDA": 100.15, "HSE06-D3(BJ)": 167.87}, "spacing_A": {"r²SCAN+rVV10": 3.927, "rev-vdW-DF2": 3.817, "optB86b-vdW": 3.819, "LDA": 3.805}, "potential's_step_mV": {"r²SCAN+rVV10": 571.2, "rev-vdW-DF2": 483.1, "optB86b-vdW": 496.4, "LDA": 477.7, "HSE06-D3(BJ)": 679.6}, "upward_force_left_on_the_upper_layer_eV_per_A_per_cell": {"HSE06-D3(BJ)": -0.116}}}, "sliding_between_the_hollows": {"change_in_the_step_from_the_first_to_the_second_mV": {"r²SCAN+rVV10": -87.0, "rev-vdW-DF2": -124.5, "optB86b-vdW": -118.9, "LDA": -183.9, "HSE06-D3(BJ)": -81.7}, "half_the_change_in_polarisation_pC_per_m": {"r²SCAN+rVV10": 0.385, "rev-vdW-DF2": 0.551, "optB86b-vdW": 0.526, "LDA": 0.814, "HSE06-D3(BJ)": 0.362}, "methods_agree_on_that_change's_sign": "yes", "methods_agree_on_the_lower_hollow": "no", "barrier_from_the_lower_hollow_meV_per_cell": {"r²SCAN+rVV10": 23.97, "LDA": 33.63}, "barrier_from_the_lower_hollow_meV_per_A2": {"r²SCAN+rVV10": 2.171, "LDA": 3.123}, "barrier_from_the_higher_hollow_meV_per_cell": {"r²SCAN+rVV10": 16.11, "LDA": 29.39}, "largest_shear_stress_out_of_the_lower_hollow_MPa": {"r²SCAN+rVV10": 470.0, "optB86b-vdW": 476.0, "LDA": 897.0}}, "r²SCAN+rVV10_along_the_long_diagonal": {"shift_from_the_eclipsed_stacking_A": [0.0, 1.031, 2.062, 2.577, 3.093, 3.608, 4.124, 5.155], "energy_meV_per_cell": [93.68, 60.2, 0.0, 11.77, 23.47, 18.56, 7.86, 63.32], "spacing_A": [3.927, 3.628, 3.234, 3.285, 3.335, 3.258, 3.158, 3.644], "potential's_step_mV": [571.2, 505.4, 424.3, 428.7, 422.7, 379.1, 337.3, 498.5]}, "r²SCAN+rVV10_structure_in_the_first_hollow": {"cell_A": [[3.0927, -1.7856, 0.0], [3.0927, 1.7856, 0.0], [0.0, 0.0, 24.0]], "fractional_positions": {"Te": "0.0000 0.0000 0.3037; 0.0000 0.0000 0.4525", "Mo": "0.3333 0.3333 0.3780", "S": "0.3333 0.3333 0.5872", "Pt": "0.0000 0.0000 0.6391", "Se": "0.6667 0.6667 0.6964"}}, "run_times": ["r²SCAN+rVV10 relaxation in VASP, 15 runs (3 to 6 atoms): 45 to 395 s each on 8 vCPUs (AMD EPYC, Intel Xeon).", "r²SCAN+rVV10 relaxation in VASP, 6 runs (6 atoms): 232 to 824 s each on 16 vCPUs (AMD EPYC, Intel Xeon).", "r²SCAN+rVV10 single point and bands in VASP, 2 runs (6 atoms): 174 to 231 s each on 16 vCPUs (AMD EPYC).", "r²SCAN+rVV10 single points in VASP, 2 runs (6 atoms): 418 to 680 s each on 8 vCPUs (AMD EPYC).", "rev-vdW-DF2 relaxation in VASP, 18 runs (3 to 6 atoms): 22 to 541 s each on 8 vCPUs (AMD EPYC, Intel Xeon).", "rev-vdW-DF2 single point and bands in VASP, 2 runs (6 atoms): 170 to 195 s each on 8 vCPUs (AMD EPYC, Intel Xeon).", "rev-vdW-DF2 single point and bands with spin–orbit coupling in VASP, 2 runs (6 atoms): 494 to 495 s each on 16 vCPUs (AMD EPYC).", "rev-vdW-DF2 single points in VASP, 2 runs (6 atoms): 210 to 262 s each on 8 vCPUs (Intel Xeon).", "optB86b-vdW relaxation in VASP, 18 runs (3 to 6 atoms): 32 to 457 s each on 8 vCPUs (AMD EPYC, Intel Xeon).", "optB86b-vdW single point and bands in VASP, 2 runs (6 atoms): 125 to 168 s each on 8 vCPUs (AMD EPYC).", "optB86b-vdW single points in VASP, 2 runs (6 atoms): 290 to 309 s each on 8 vCPUs (AMD EPYC).", "LDA relaxation in VASP, 18 runs (3 to 6 atoms): 17 to 383 s each on 8 vCPUs (AMD EPYC, Intel Xeon).", "LDA single point and bands in VASP, 2 runs (6 atoms): 100 to 118 s each on 8 vCPUs (AMD EPYC, Intel Xeon).", "LDA single points in VASP, 2 runs (6 atoms): 145 to 215 s each on 8 vCPUs (Intel Xeon).", "HSE06-D3(BJ) single point in VASP, 4 runs (6 atoms): 978 to 1,752 s each on 32 vCPUs (AMD EPYC).", "r²SCAN+rVV10 single points with spin in VASP, 2 runs (6 atoms): 517 to 558 s each on 8 vCPUs (AMD EPYC, Intel Xeon).", "r²SCAN+rVV10 single points of the layers, together and alone, in VASP, 2 runs (6 atoms): 222 to 252 s each on 8 vCPUs (AMD EPYC)."]}